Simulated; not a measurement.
{"series": "Films of Ni2ZrAl (Heusler) with diffuse faces", "what_changes": "the face and the current's direction", "about": "These values are gathered from the members' own records, and the series may have further members that aren't given here. A pair of members is compared in the methods that have both. The methods disagree on it if two put it in opposite orders, each by more than any stated margin, and it's otherwise too close to tell if one is within that margin. Signs are counted likewise. A percentage is null where the mean size is within the margin. Agreement between methods doesn't show that they're right.", "quantities": [{"quantity": "the resistivity at 10 nm and 295 K, in µΩ cm", "methods_and_checks": ["Plane-wave PAW DFT, on perfect crystals, each at its functional's own 0 K lattice. Each film or square line is a flawless single crystal at 295 K, with the bulk's bands, and with walls that are assumed to scatter every electron diffusely. Grain boundaries, liners, surface states and confinement are left out, so the narrowest widths only show that model's limit. It's solved in the relaxation-time approximation, in which each state takes the transport time of the nearest patch of the Fermi surface in the bulk's full Boltzmann solution for scattering by phonons. A mean is over 192 evenly spread orientations, as for long grains in series. This model passed its lab check on elemental metals' films. With diffuse faces the main method differed from 16 measured rises in resistivity of thin single-crystal films, of 6 elemental metals and nearly all from one laboratory, by 39% on average (12 too low), where our limit for passing is 50%, and gave about half of the one magnet's. It differed from 12 less certain values by a factor of 1.5 on average. An earlier study of this model missed a stricter limit on more films. Lines are unchecked. No compound has a firm check. The indices count a conventional cell whose a, b and c are 6.08, 6.08 and 6.08 Å. Its lattice has imaginary harmonic phonons at 295 K in r²SCAN, PBEsol and r²SCAN with spin–orbit coupling, of up to 1.8i meV. Whether the real crystal keeps this structure wasn't calculated."], "members": [{"member": "(001), with the current along [110]", "RPBE": 61.7}, {"member": "(001), with the current at right angles to [110]", "RPBE": 61.7}, {"member": "(110), with the current along [1-10]", "RPBE": 66.7}, {"member": "(110), with the current at right angles to [1-10]", "RPBE": 61.9}, {"member": "(111), with the current along [10-1]", "RPBE": 65.6}, {"member": "(111), with the current at right angles to [10-1]", "RPBE": 65.6}]}]}